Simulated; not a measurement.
{"formula": "CrSe", "space_group": "P6_3/mmc", "property": "Raman spectrum", "method": {"name": "harmonic modes at Γ, from force constants by displacements in r²SCAN", "program": "The DFT code, with our own scripts for the modes and their symmetries", "known_error": "In our tests on 8 metals, half of 23 measured Raman lines were met within 2.1%, but three were 13 to 15% off."}, "notes": ["The lines' areas aren't calculated.", "Scattering by magnons is left out.", "The k-points can move a metal's low modes far: in our tests a denser mesh raised one by half in one metal, and made a large imaginary one real in another.", "The remaining notes are on the crystal's structure and ground state.", "A real form can lie above another if it is made at high pressure or temperature. DFT can also misrank two forms, as r²SCAN puts rutile above anatase, and hcp Co above bcc.", "Without a U, r²SCAN can turn an insulating sulfide or selenide with moments into a metal, as r²SCAN did GaV₄S₈ in our tests, though most such metals had no gap in HSE06 either.", "r²SCAN can give a metal moments that are too large, or that the real one lacks, and can choose the wrong order.", "r²SCAN's large moments on Cr made several metals' volumes over 5% too large in our tests.", "r²SCAN puts the magnetic metals Cr, Fe and Co too low in energy beside many of their compounds, so this crystal's energy above the hull may be too high."], "caution": "Some of these results are doubtful; see the notes after them.", "structure": {"cell": {"a": 3.779, "c": 6.226}, "sites": [["Cr", "2a", 0, 0, 0], ["Se", "2c", "1/3", "2/3", 0.25]], "relaxed_in": "r²SCAN", "starting_structure": "a measured one from the Crystallography Open Database"}, "values": {"lines_allowed_by_symmetry": 1, "strongest_line_cm-1": 125, "strongest_line_percent_of_area": null, "strongest_line_efficiency_1e-9_per_cm_per_sr": null, "total_efficiency_1e-9_per_cm_per_sr": null, "lines": [{"frequency_cm-1": 125, "symmetry": "E2g", "kinetic_energy_and_motion": "Se 100%"}], "optical_modes_by_where_symmetry_allows_them": {"Raman": "E2g", "infrared": "A2u + E1u", "neither Raman nor infrared": "B1g + B2u + E2u"}}, "ground_state": {"method": "r²SCAN", "program": "dft", "energy_above_hull_meV_per_atom": 38, "magnetic_order": "ferromagnetic"}, "notes_on_the_results": {"notes": ["In r²SCAN the crystal has no gap, so any laser would be in resonance.", "A separate calculation of its harmonic spectrum, by frozen waves, found no imaginary mode at its own wavevectors.", "The remaining notes are on the crystal's structure and ground state.", "Its volume ends 7% larger than in the measured structure from which it began, which is beyond the usual error.", "Another structure of this formula, one built by analogy with a form of MnSe, in space group Fm-3m, lies 9 meV per atom below the crystal.", "The Cr ions lie on a symmetry axis and, by a rough count from the net moment, may have their d level partly filled, and no run started from a Jahn–Teller distortion that alternates from ion to ion. So r²SCAN could have missed a gap that needs such a distortion, or an order of the orbitals or charges."]}, "run_times": {"this_property": ["r²SCAN finite-difference Γ-point phonons with their ground state (4 atoms, 3,179 k-points, spin-polarised): 4.7 min on 16 vCPUs (Intel Xeon)."]}}